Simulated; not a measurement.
{"formula": "CaAgVO4", "space_group": "P2_1/m", "property": "Bader charges", "method": {"name": "r²SCAN, with Bader's analysis of the density", "program": "our DFT code", "known_error": "In our tests on over 100 crystals, our DFT code's and VASP's mean charges of an element differed by 0.01 e in the median, and by about 0.3 e at most, in perchlorates, where our DFT code's match a calculation with all the electrons."}, "notes": ["A Bader charge is not an oxidation state: in a salt it's usually smaller, and in an alloy it also counts how the atoms share the space.", "Our own script averages the atoms' charges, and gives any maximum of the density on a bond between two like atoms of a non-metal or metalloid to those atoms.", "The remaining notes are on the crystal's structure and ground state.", "r²SCAN puts Cu's and Ag's filled d levels too high, so such a compound's gap is typically 0.8 to 1.5 eV too narrow, and can close."], "caution": "The crystal's structure or ground state is in some doubt; see the notes after the results.", "structure": {"cell": {"a": 6.078, "b": 5.947, "c": 6.743, "beta": 86.37}, "sites": [["Ag", "2e", -0.0199, 0.25, 0.1204], ["Ca", "2e", 0.6714, 0.25, 0.577], ["V", "2e", 0.1702, 0.25, 0.649], ["O", "2e", 0.0583, 0.25, 0.4244], ["O", "2e", 0.9368, 0.25, 0.8139], ["O", "4f", 0.3438, 0.0265, 0.6649]], "relaxed_in": "r²SCAN", "starting_structure": "a calculated one from the Alexandria database"}, "values": {"mean_charges_e": {"Ag": 0.68, "Ca": 1.63, "V": 2.22, "O": -1.13}, "mean_basin_volumes_Å3": {"Ag": 23.4, "Ca": 13.0, "V": 7.4, "O": 16.6}}, "ground_state": {"method": "r²SCAN", "program": "our DFT code", "energy_above_hull_meV_per_atom": 88, "magnetic_order": "none"}, "notes_on_the_results": {"notes": ["The basins leave out 9% of the cell, where the density is under 0.001 electrons per bohr³.", "The remaining notes are on the crystal's structure and ground state.", "The crystal lies 88 meV per atom above another structure of this formula, in space group Pnma."]}, "run_times": {"this_property": ["Our DFT code, r²SCAN single point with Bader charges (14 atoms, 160 k-points): 88 s on 4 vCPUs (Intel Xeon)."]}}